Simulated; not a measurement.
{"material": "amorphous Fe₅₉B₂₄Ni₁₇", "nominal_atomic_percent": {"B": 24.0, "Fe": 59.0, "Ni": 17.0}, "how_its_cells_were_made": "The learned potential PET-OMat-S 1.0 cooled 4 melts of about 100 atoms (starting temperature 2600 to 2800 K) at 70 to 78 K/ps, with its pressure corrected to DFT's, to 45% of their starting temperature, and then to 300 K in a few ps. VASP, in r²SCAN at one k-point, with collinear spin from a ferromagnetic start, then relaxed each glass's atoms and volume at 0 K. So fast a quench leaves more disorder than a real glass has, and the composition may really crystallise or unmix.", "cell": "Number 4 of 4. One cell's values scatter about the glass's.", "atoms_in_the_cell": {"B": 24, "Fe": 59, "Ni": 17}, "structure": {"method": "A learned potential's quench, relaxed in r²SCAN by VASP.", "cubic_cell_side_angstrom": 10.031, "positions_angstrom": {"B": [[6.79, 0.74, 0.22], [7.2, 0.46, 3.4], [3.11, 5.69, 4.33], [1.74, 8.77, 0.06], [4.21, 6.76, 9.59], [7.63, 9.32, 0.68], [1.24, 6.05, 2.05], [0.23, 5.19, 5.12], [8.66, 2.55, 5.86], [3.89, 6.31, 5.8], [3.44, 3.51, 6.91], [0.13, 8.51, 3.84], [0.82, 0.07, 0.82], [7.84, 3.71, 2.93], [3.1, 2.7, 0.09], [6.94, 5.34, 5.4], [0.79, 6.4, 6.35], [6.42, 1.7, 7.68], [8.04, 8.92, 6.5], [9.23, 8.62, 7.83], [0.8, 2.03, 7.96], [1.88, 8.68, 4.65], [6.71, 5.87, 7.1], [9.18, 6.94, 8.77]], "Fe": [[3.05, 0.41, 0.62], [1.03, 7.78, 8.29], [5.8, 5.4, 8.94], [5.79, 9.54, 6.96], [1.3, 6.69, 4.1], [4.78, 3.19, 8.47], [3.68, 7.75, 4.22], [8.61, 2.04, 7.93], [9.54, 0.69, 6.34], [3.46, 9.91, 3.0], [8.69, 1.87, 3.85], [7.25, 5.79, 3.07], [3.79, 8.18, 1.11], [7.7, 9.98, 8.42], [6.62, 7.42, 5.47], [4.99, 2.0, 0.79], [1.73, 9.88, 6.81], [5.78, 8.37, 9.66], [8.81, 6.85, 4.46], [5.2, 1.61, 3.56], [5.74, 9.89, 1.78], [3.31, 8.74, 8.6], [7.12, 2.01, 1.97], [5.17, 5.71, 4.13], [3.28, 5.71, 8.03], [0.87, 0.36, 4.43], [4.91, 7.33, 7.37], [5.5, 3.99, 2.26], [5.17, 0.63, 8.95], [6.38, 3.46, 4.5], [5.04, 4.78, 6.45], [7.34, 7.57, 8.03], [8.75, 6.02, 6.62], [3.71, 9.87, 5.6], [9.33, 10.0, 2.36], [2.08, 3.68, 8.51], [3.01, 1.34, 8.34], [2.16, 4.9, 5.98], [3.88, 3.7, 4.56], [9.47, 2.87, 1.73], [9.63, 4.94, 2.89], [7.0, 2.77, 9.52], [7.12, 1.13, 5.74], [7.68, 6.97, 0.45], [9.67, 3.5, 9.42], [1.3, 1.46, 2.39], [5.76, 9.44, 4.46], [4.83, 2.0, 6.22], [8.12, 5.08, 8.68], [9.79, 5.71, 0.47], [7.09, 3.64, 6.95], [1.62, 8.56, 2.24], [9.51, 8.52, 0.15], [0.59, 2.94, 4.63], [7.53, 8.35, 2.57], [3.33, 5.99, 2.23], [2.11, 6.64, 0.16], [8.55, 4.25, 4.86], [0.5, 0.11, 8.71]], "Ni": [[1.87, 4.38, 3.39], [2.83, 1.74, 4.24], [5.54, 6.12, 1.12], [0.64, 5.53, 8.23], [8.87, 1.06, 0.27], [2.48, 7.56, 6.35], [10.02, 3.71, 6.86], [2.02, 2.25, 6.35], [9.62, 7.29, 2.26], [1.55, 4.2, 1.02], [7.69, 4.48, 1.01], [0.1, 8.27, 5.94], [5.4, 7.69, 2.8], [1.23, 1.95, 0.04], [3.85, 4.58, 0.27], [3.3, 2.86, 2.15], [8.4, 9.35, 4.58]]}}, "density": {"method": "The volume that VASP's r²SCAN gave after the learned potential's quench.", "known_error": "Against 31 measured amorphous metals it was 3% high on average, and its root-mean-square error in a change was 9%.", "g_per_cm3": 7.49}}